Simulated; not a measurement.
{"material": "amorphous As₃₉Te₃₃Se₂₈", "nominal_atomic_percent": {"As": 39.0, "Se": 28.0, "Te": 33.0}, "how_its_cells_were_made": "A learned potential (a NEP) cooled 6 melts of about 100 atoms (starting temperature 1200 K) at 0.7 K/ps, under 0.3 GPa, and another, PET-MAD, annealed them. VASP, in r²SCAN+rVV10 without spin, then relaxed each glass's atoms and volume at 0 K. The melts were cooled under a load, which was chosen to bring six trial glasses near their measured densities. So fast a quench leaves more disorder than a real glass has, and the composition may really crystallise or unmix.", "cell": "Number 4 of 6. One cell's values scatter about the glass's.", "atoms_in_the_cell": {"As": 40, "Se": 29, "Te": 34}, "structure": {"method": "A learned potential's quench, last relaxed in r²SCAN+rVV10 by our DFT code.", "cubic_cell_side_angstrom": 14.796, "positions_angstrom": {"As": [[13.51, 9.72, 3.61], [1.43, 11.12, 1.1], [11.52, 2.26, 4.97], [11.26, 12.84, 9.28], [6.27, 6.85, 0.03], [10.89, 11.09, 6.01], [4.53, 7.3, 5.63], [12.76, 2.34, 0.54], [1.34, 7.99, 11.63], [8.55, 5.91, 0.18], [2.79, 13.12, 13.25], [1.21, 7.38, 6.07], [1.63, 4.45, 10.34], [9.61, 1.55, 7.87], [1.72, 1.43, 0.44], [0.09, 14.16, 2.45], [6.54, 10.18, 13.58], [5.09, 0.76, 7.12], [7.35, 10.91, 6.62], [6.4, 0.0, 3.52], [5.75, 5.7, 12.69], [14.75, 2.61, 13.87], [4.5, 8.69, 1.78], [1.3, 12.45, 10.05], [13.15, 10.74, 11.8], [4.78, 2.3, 11.78], [11.61, 0.78, 13.7], [9.63, 11.16, 10.15], [14.49, 0.44, 12.66], [1.26, 7.87, 3.6], [1.89, 1.62, 8.55], [6.43, 10.18, 2.58], [12.8, 5.73, 6.54], [5.37, 2.48, 1.23], [6.85, 6.45, 5.76], [12.54, 5.58, 3.01], [5.96, 13.24, 1.59], [8.35, 5.31, 2.59], [9.1, 5.08, 7.7], [9.57, 14.55, 1.3]], "Se": [[8.91, 12.47, 5.65], [6.55, 3.47, 13.07], [0.86, 1.64, 2.68], [11.62, 13.65, 0.41], [2.01, 0.32, 11.99], [11.17, 9.54, 11.01], [12.94, 7.8, 2.13], [3.24, 11.63, 11.39], [11.74, 2.6, 7.35], [0.74, 3.74, 8.16], [13.83, 11.08, 1.64], [8.25, 12.53, 1.21], [13.72, 7.97, 6.58], [11.29, 10.7, 3.66], [1.27, 6.69, 9.59], [2.91, 9.62, 3.38], [11.04, 5.95, 4.86], [0.62, 12.3, 13.89], [8.54, 3.3, 9.19], [9.21, 1.03, 14.01], [2.21, 12.99, 2.45], [3.23, 3.29, 0.31], [5.79, 10.02, 4.92], [7.09, 6.35, 8.14], [2.89, 1.45, 6.36], [2.47, 12.61, 7.98], [4.45, 1.35, 3.18], [6.36, 0.93, 10.61], [12.45, 13.0, 11.38]], "Te": [[2.03, 9.8, 6.91], [3.45, 4.91, 6.27], [5.84, 0.32, 14.54], [3.97, 10.03, 14.31], [4.24, 4.01, 9.8], [6.45, 12.45, 12.2], [8.01, 6.69, 11.72], [4.56, 14.14, 9.27], [11.63, 4.55, 14.55], [12.25, 4.73, 10.23], [14.61, 10.26, 9.6], [5.32, 13.43, 5.52], [9.58, 8.31, 0.58], [0.68, 7.05, 0.27], [9.2, 12.45, 12.43], [14.31, 13.86, 4.99], [8.89, 2.11, 4.92], [2.51, 6.11, 13.19], [13.5, 1.58, 10.51], [14.52, 0.03, 8.5], [11.65, 14.42, 4.64], [9.3, 9.11, 6.8], [10.5, 3.78, 12.13], [4.33, 8.62, 7.88], [10.71, 6.71, 9.09], [5.72, 5.61, 2.39], [8.79, 2.77, 2.2], [13.79, 7.62, 12.76], [2.26, 5.72, 2.51], [5.88, 4.01, 5.23], [14.49, 4.81, 4.65], [8.47, 8.63, 3.04], [9.59, 14.72, 10.0], [6.7, 9.04, 11.21]]}}, "density": {"method": "The volume that VASP's r²SCAN+rVV10 gave after the learned potential's quench.", "known_error": "It was about 4% under the measured density in 32 chalcogenide glasses and films.", "g_per_cm3": 4.93}, "thermal_conductivity": {"method": "Calculated by the harmonic theory of Allen and Feldman, in r²SCAN+rVV10 without spin, by our plane-wave PAW DFT code. That relaxed the cell's atoms again at its volume, to 0.003 eV/Å, and found its force constants by perturbation theory, at 300 eV and Γ. They were interpolated to 4×4×4 wavevectors. The long-ranged forces of the Born charges are left out in this cell, where the filled and empty levels at that k-point, which may be a defect's, lie within 0.5 eV, and the levels there are smeared by 0.05 eV. A mode's diffusivity sums its couplings to the others by the heat flux, and we gave that sum's delta function a Gaussian's standard deviation of 0.32 meV, which is four spacings of the lower half of the modes. The modes have Bose–Einstein statistics, and the structure is frozen at every temperature. Anharmonicity, the long free paths of sound waves, any electrons' heat and a film's interfaces are left out.", "known_error": "It usually reads low, and it failed its check on changes. For about 35 chalcogenide glasses and films at room temperature, it gave a median of about 0.75 of the measured value, and 0.6 to 1.15 for eight in ten. Most bulk selenides read about 0.7, as did Ge₂Sb₂Te₅, the best-measured film, while one laboratory's films and two Te-rich glasses mostly read high. It followed the changes among bulk Ge–Ga–Se glasses, but among like tellurides it did worse than assuming none. Other temperatures are unchecked, and many such glasses soften or crystallise below 600 K.", "at_300_k_w_per_m_k": 0.134, "along_x_y_and_z_at_300_k_w_per_m_k": [0.137, 0.134, 0.13], "by_temperature_w_per_m_k": {"100 K": 0.125, "150 K": 0.13, "200 K": 0.132, "250 K": 0.133, "300 K": 0.134, "400 K": 0.134, "500 K": 0.134, "600 K": 0.135}}, "run_times": ["r²SCAN+rVV10 relaxation, perturbation theory and Allen–Feldman sums in our DFT code (103 atoms): 3,550 s on 16 vCPUs (AMD EPYC)."]}